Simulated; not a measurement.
{"formula": "Mn3Ir", "space_group": "P6_3/mmc", "property": "shifts of the vibrations at Γ with pressure", "method": {"name": "harmonic modes at Γ, from force constants by displacements in r²SCAN, in cells with 2% less and more volume, with the shape and atoms relaxed, in the same magnetic order", "program": "The DFT code, with our own scripts for the modes and their slopes", "known_error": "In our only test on a metal, Sb, the slope was nearly twice the measured one, while in 14 insulators without moments, half of 62 measured slopes, all under 10 cm⁻¹ per GPa, were met within 0.4."}, "notes": ["A Grüneisen parameter is −d ln ν/d ln V, and a slope is that times the frequency over the bulk modulus, both at zero pressure and 0 K.", "In our tests, two codes' Grüneisen parameters differed by up to 0.15 for lines above 170 cm⁻¹, and mostly by up to 0.4 for those from 90 to 150, and none under 90 was compared. For a line near 90 cm⁻¹ that pressure softens fast, they were −5.9 and −4.4.", "In our tests on 20 non-magnetic metals in r²SCAN, 1.5 times the k-points along each axis changed the highest line's Grüneisen parameter by 3% or less in 18, and by 10 and 14% in the other two.", "The magnetic order lowers the symmetry, and so splits some lines. Their means are given.", "The k-points can move a metal's low modes far: in our tests a denser mesh raised one by half in one metal, and made a large imaginary one real in another.", "The values leave out spin–orbit coupling.", "The remaining notes are on the crystal's structure and ground state.", "r²SCAN can give a metal moments that are too large, or that the real one lacks, and can choose the wrong order.", "r²SCAN's large moments on Mn made several metals' volumes over 5% too large in our tests."], "caution": "Some of these results are doubtful; see the notes after them.", "values": {"highest_mode_slope_cm-1_per_GPa": 2.6, "highest_mode_gruneisen_parameter": 1.28, "least_gruneisen_parameter_of_modes_from_50_cm-1": 0.1, "modes": [{"frequency_cm-1": 89, "symmetry": "E2g", "allowed_in": "Raman", "gruneisen_parameter": 0.1, "slope_cm-1_per_GPa": 0.1, "kinetic_energy_and_motion": "Ir 85%, Mn 15%"}, {"frequency_cm-1": 94, "symmetry": "B1g", "allowed_in": "neither Raman nor infrared", "gruneisen_parameter": 1.4, "slope_cm-1_per_GPa": 1.0, "kinetic_energy_and_motion": "Ir 92%"}, {"frequency_cm-1": 111, "symmetry": "A2g", "allowed_in": "neither Raman nor infrared", "gruneisen_parameter": 3.5, "slope_cm-1_per_GPa": 2.9, "kinetic_energy_and_motion": "Mn 100%"}, {"frequency_cm-1": 143, "symmetry": "E2g", "allowed_in": "Raman", "gruneisen_parameter": 1.3, "slope_cm-1_per_GPa": 1.4, "kinetic_energy_and_motion": "Mn 99%"}, {"frequency_cm-1": 158, "symmetry": "E1g", "allowed_in": "Raman", "gruneisen_parameter": 1.6, "slope_cm-1_per_GPa": 1.9, "kinetic_energy_and_motion": "Mn 100%"}, {"frequency_cm-1": 167, "symmetry": "E1u", "allowed_in": "infrared", "gruneisen_parameter": 1.8, "slope_cm-1_per_GPa": 2.2, "kinetic_energy_and_motion": "Mn 56%, Ir 44%"}, {"frequency_cm-1": 171, "symmetry": "A2u", "allowed_in": "infrared", "gruneisen_parameter": 2.01, "slope_cm-1_per_GPa": 2.6, "kinetic_energy_and_motion": "Mn 54%, Ir 46%"}, {"frequency_cm-1": 181, "symmetry": "B1u", "allowed_in": "neither Raman nor infrared", "gruneisen_parameter": 2.04, "slope_cm-1_per_GPa": 2.8, "kinetic_energy_and_motion": "Mn 100%"}, {"frequency_cm-1": 221, "symmetry": "E2u", "allowed_in": "neither Raman nor infrared", "gruneisen_parameter": 1.47, "slope_cm-1_per_GPa": 2.4, "kinetic_energy_and_motion": "Mn 100%"}, {"frequency_cm-1": 223, "symmetry": "E1u", "allowed_in": "infrared", "gruneisen_parameter": 1.64, "slope_cm-1_per_GPa": 2.7, "kinetic_energy_and_motion": "Mn 98%"}, {"frequency_cm-1": 230, "symmetry": "E2g", "allowed_in": "Raman", "gruneisen_parameter": 1.96, "slope_cm-1_per_GPa": 3.4, "kinetic_energy_and_motion": "Mn 86%"}, {"frequency_cm-1": 254, "symmetry": "B2u", "allowed_in": "neither Raman nor infrared", "gruneisen_parameter": 1.11, "slope_cm-1_per_GPa": 2.1, "kinetic_energy_and_motion": "Mn 100%"}, {"frequency_cm-1": 255, "symmetry": "B1g", "allowed_in": "neither Raman nor infrared", "gruneisen_parameter": 1.77, "slope_cm-1_per_GPa": 3.4, "kinetic_energy_and_motion": "Mn 92%"}, {"frequency_cm-1": 268, "symmetry": "A1g", "allowed_in": "Raman", "gruneisen_parameter": 1.28, "slope_cm-1_per_GPa": 2.6, "kinetic_energy_and_motion": "Mn 100%"}], "bulk_modulus_GPa": 134, "percent_change_of_axes_for_1_percent_of_volume": {"a": 0.33, "c": 0.33}}, "structure": {"cell": {"a": 5.433, "c": 4.42}, "sites": [["Mn", "6h", 0.8305, 0.661, 0.25], ["Ir", "2c", "1/3", "2/3", 0.25]], "relaxed_in": "r²SCAN", "starting_structure": "a calculated one from the Materials Project"}, "ground_state": {"method": "r²SCAN", "program": "dft", "energy_above_hull_meV_per_atom": 28, "magnetic_order": "ferrimagnetic"}, "notes_on_the_results": {"notes": ["If it's really a metal, free electrons largely hide the infrared lines.", "A separate calculation of its harmonic spectrum, by frozen waves, found no imaginary mode at its own wavevectors.", "The remaining notes are on the crystal's structure and ground state.", "The crystal lies 28 meV per atom above another structure of this formula, one built by analogy with a form of Re₃Ir, in space group Pm-3m.", "A non-collinear magnetic order, of which none was calculated, is likely to be lower.", "In its magnetic order, a distortion strains the crystal by up to 1.0% and shifts atoms by up to 0.06 Å, which is averaged out in the structure that is given."]}, "run_times": {"this_property": ["r²SCAN relaxation in a fixed cell, 8 runs (8 atoms, 768 k-points, spin-polarised): from 20 s (3 steps) to 32 s (4 steps) on 16 vCPUs (AMD EPYC), summing to 3.1 min.", "r²SCAN finite-difference Γ-point phonons with their ground state, 3 runs (8 atoms, 768 k-points, spin-polarised): 7.8 to 10 min each on 16 vCPUs (AMD EPYC), summing to 26 min.", "Together these used 7.7 vCPU-hours."]}}